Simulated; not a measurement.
{"formula": "Eu2MgNpO6", "space_group": "C2/m", "property": "plasma frequency and Fermi velocity", "method": {"name": "r²SCAN+U (U = 1 eV on Np)", "program": "The DFT code and BoltzTraP2 26.3.1", "known_error": "In our tests on 28 metals, its plasma frequencies missed the measured ones by 13% in the median and were mostly too high, most of all in the magnets Fe and FeSn, at 1.7 and 2.6 times the measured."}, "notes": ["BoltzTraP2 interpolated the bands from 2052 irreducible k-points. The sums over the Fermi surface are at 300 K, without spin–orbit coupling. The plasma frequency is Drude's, unscreened. All electrons are taken to have one mean free path λ, which isn't calculated. Correlations that make electrons heavier are left out.", "In reality an actinide's 5f bands are much changed by spin–orbit coupling and by correlation, which are left out, so these figures are only a rough guide wherever those bands reach the Fermi level.", "These figures depend on the U, and this method can leave a real Mott insulator metallic.", "These are the figures of the magnetic order that is given, and can change much with that order.", "The remaining notes are on the crystal's structure and ground state.", "One compound that might be among its lowest competing phases, Eu₄Np₃O₁₂ (structure by analogy, space group P1, with 19 atoms in its primitive cell), went uncalculated, so the energy above the hull may be too low.", "r²SCAN can make the volume of a compound of divalent Eu 5% too small. It also binds trivalent Eu too weakly, by about 0.6 eV for each Eu atom beyond its usual error, in our test against measurement.", "The ground state's moments on neptunium are the spins alone, without the orbital moments that spin–orbit coupling brings. The real moments on neptunium, and their order, may be quite different, or they may vanish.", "An order of f orbitals can distort a crystal far more here than it really does.", "r²SCAN+U can choose the wrong magnetic order, or give one to a crystal that really has none."], "caution": "Some of these results are doubtful; see the notes after them.", "structure": {"cell": {"a": 9.824, "b": 5.713, "c": 5.805, "beta": 123.44}, "sites": [["Eu", "4i", 0.2566, 0, 0.7864], ["Mg", "2a", 0, 0, 0], ["Np", "2d", 0, 0.5, 0.5], ["O", "4i", 0.2553, 0, 0.3678], ["O", "8j", 0.0665, 0.2472, 0.8232]], "relaxed_in": "r²SCAN+U (U = 1 eV on Np)", "starting_structure": "a calculated one from the Open Quantum Materials Database"}, "values": {"plasma_frequency_eV": 0.46, "rms_fermi_velocity_1e5_m_per_s": 0.28, "resistivity_times_mean_free_path_1e-16_ohm_m2": 70.9, "lowest_plasma_frequency_eV": 0.38, "highest_plasma_frequency_eV": 0.55, "resistivity_times_mean_free_path_along_best_axis_1e-16_ohm_m2": 53.8, "resistivity_times_mean_free_path_along_worst_axis_1e-16_ohm_m2": 91.6, "spin_polarisation_of_current_percent": 100}, "ground_state": {"method": "r²SCAN+U", "program": "dft", "energy_above_hull_meV_per_atom": 76, "magnetic_order": "ferromagnetic", "kind_of_order_is_decided_in_this_method": false}, "notes_on_the_results": {"notes": ["The plasma frequency is 0.55 eV at 8° from the normal to the bc plane, 0.42 along b and 0.38 at 8° from c, with a root mean square of 0.46.", "The resistivity times λ is 53.8 × 10⁻¹⁶ Ω m² at 9° from the normal to the bc plane, 78.0 along b and 91.6 at 9° from c, with a harmonic mean of 70.9.", "The mean plasma frequency is 0.46 eV for the majority spin and 0.00 eV for the minority spin, which add in squares. In these sums the two spins have 1.42 and 0.00 states per eV and atom. With one relaxation time, the current's spin polarisation is 100%, in favour of the majority spin.", "r²SCAN+U puts europium's filled 4f states too high, so the real crystal may be a semiconductor, with no Fermi surface.", "The remaining notes are on the crystal's structure and ground state.", "The crystal's relaxation moved far from the starting structure.", "The crystal's relaxation began in space group I4/m with 10 atoms in the primitive cell, and didn't keep that symmetry.", "Its Eu has a moment of about 6 μB, which marks it as trivalent, or nearly so. The real trivalent ion has no moment in its ground state, since its orbital moment, which is left out here, cancels its spin. r²SCAN+U also puts its one empty majority-spin 4f level at or just above the Fermi level, which closes any real gap or makes it far too narrow.", "The magnetic order is undecided, since the lowest states are too close to rank with confidence.", "r²SCAN puts europium's filled 4f states too high, which often closes a gap, and then makes its magnetic order unreliable. In that functional the crystal's electrons nearly fill whole bands, so the real one may well be a semiconductor."]}, "run_times": {"this_property": ["r²SCAN+U single point with band energies, 9 runs (10 atoms, 720 k-points, spin-polarised): from 2.3 min (bands at 320 k-points) to 6.3 min (bands at 397 k-points) on 16 vCPUs, summing to 32 min.", "BoltzTraP2, band interpolation and Boltzmann transport, 3 runs (10 atoms, 7 bands): from 5 s (260 irreducible k-points) to 18 s (2,052 irreducible k-points) on 4 vCPUs (Intel Xeon), summing to 29 s.", "Together these used 8.7 vCPU-hours."]}}